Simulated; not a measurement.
{"formula": "ZnMoTeO6", "space_group": "P2_12_12", "property": "point defect", "of": {"defect": "Ho on Te's site"}, "method": {"name": "r²SCAN+rVV10 supercell at one k-point, searched from several starting structures in PBEsol, relaxed in VASP, given its energies by single points in our DFT code, corrected for its size, and set against HSE06's band edges, with the 4f electrons of Ho held in the core, as many as Ho³⁺ has", "program": "VASP 6.6.1 for the supercells' structures, with our DFT code for their energies, our DFT code for the band edges and the permittivity, and pydefect 0.10.1 for the correction", "known_error": "This sort of defect wasn't checked systematically, but donors' levels deeper than 0.1 eV were 0.4 eV from measured ones on average, and anion vacancies' 0.6 eV; any level at which the 4f shell of Ho gains or loses an electron is missing, and so is any charge that needs one, and localised holes were up to 0.8 eV too deep; formation energies were 0.5 eV off for Schottky and Frenkel pairs, nearly all in halides, and a like calculation of neutral oxygen vacancies was 0.8 eV off. All those tests but the oxygen vacancies' had VASP's energies for the supercells, and not our DFT code's. The cells weren't relaxed again in our DFT code, which would usually change the energies only slightly. A capture's relaxation and emission peak are more sensitive to that."}, "notes": ["Charges from +1 to −1 were calculated, in a supercell of 72 atoms whose images lie 10.3 Å apart. There, at one mean-value k-point, away from Γ, VASP relaxed eight defect structures with PBEsol, and then, with r²SCAN+rVV10, the best at each charge that the defect held. A relaxation stops, often at its first step in the second functional, once it is predicted to gain under 4 meV more in the first or 8 meV in the second, and that gain is counted. One that runs out of steps may have up to 50 meV left. The size correction (after Kumagai and Oba) uses a static permittivity of 7 to 23 by axis.", "The 4f electrons of Ho are held in the core, so any band edge, level or trapping that they would bring is left out.", "The remaining notes are on the crystal's structure and ground state.", "In a wide-gap oxide of Ti, V, Nb, Ta, Mo or W, the gap in r²SCAN+rVV10 is typically 0 to 15% below the measured edge of absorption, by our tests."], "caution": "Some of these results are doubtful; see the notes after them.", "values": {"host_band_gap_eV": 4.13, "stable_charges": [1, 0, -1], "transition_levels": [{"charges": "+1/0", "above_valence_band_eV": 1.25, "below_conduction_band_eV": 2.88}, {"charges": "0/-1", "above_valence_band_eV": 1.36, "below_conduction_band_eV": 2.77, "kind": "hole localised at the defect"}], "formation_energy_with_fermi_level_at_valence_band_top_eV": {"+1": null, "0": 2.42, "-1": 3.78}, "formation_energy_with_fermi_level_in_mid_gap_eV": 1.72, "growth_for_these_energies": {"favours_the_defect": "most", "chemical_potentials_from_elements_at_0_K_eV": {"Ho": -9.32, "Te": -1.16}, "in_equilibrium_with": ["the phases into which the crystal would decompose, in its place", "O₂ gas at 1000 K and 1 bar", "solid TeO₂ from the Materials Project", "solid Ho₂Te₄O₁₁ from the Materials Project"]}, "unpaired_electrons_outside_4f_shells": {"+1": null, "0": 1, "-1": 0}, "capture_of_a_carrier": {"charge_before": 0, "captures": "electron", "zero_phonon_line_eV": 2.77, "relaxation_energy_eV": 1.13, "mean_phonon_energy_meV": 37, "huang_rhys_factor": 30.3, "classical_barrier_to_nonradiative_capture_eV": 0.6, "emission_peak_if_radiative_eV": 1.64, "emission_width_at_300_K_eV": 0.62}}, "structure": {"cell": {"a": 5.019, "b": 5.241, "c": 8.812}, "sites": [["Zn", "2a", 0, 0, 0.0237], ["Mo", "2b", 0, 0.5, 0.6892], ["Te", "2b", 0, 0.5, 0.2478], ["O", "4c", 0.1523, 0.2845, 0.5721], ["O", "4c", 0.2238, 0.6745, 0.1072], ["O", "4c", 0.2367, 0.1772, 0.2068]], "relaxed_in": "r²SCAN+rVV10", "starting_structure": "a measured one from the Crystallography Open Database"}, "ground_state": {"method": "r²SCAN+rVV10", "program": "our DFT code", "energy_above_hull_meV_per_atom": 13, "magnetic_order": "none"}, "notes_on_the_results": {"notes": ["Aligned by the mean electrostatic potential, HSE06's valence-band top lies 0.55 eV below r²SCAN+rVV10's, and its conduction-band bottom 0.33 eV above r²SCAN+rVV10's, whose gap is 3.25 eV with the supercell's settings. These values leave out spin–orbit coupling, which narrows the ground state's gap by 0.03 eV. Unless it is said below, a deep level stays put while those edges move, so its depth changes by that edge's shift.", "The formation energies and levels are from single points in our DFT code with r²SCAN+rVV10, at the same k-point, on the structures that VASP relaxed: the perfect cell's and the defect's at charges of +1, 0 and −1, and also as the trapped hole distorts it. The elements' energies are our DFT code's too, as the chemical potentials are. The structures, the spins, the orbitals that decide which states count and the relaxation that follows a capture are VASP's. So are r²SCAN's own gap and band edges above, and the energy by which the perfect crystal traps a carrier, which therefore compares only roughly with the energies here. Our DFT code holds the 4f electrons of Ho in the core too, with an f projector that was set by agreement with VASP.", "At the level (0/−1) the hole is localised on a single O (one with 1 Ho, 1 Mo and 2 Zn neighbours). Its energy is taken from the orbital that it empties, in the distorted cell with that orbital filled, since r²SCAN would spread it out, and moves with the valence-band top from r²SCAN to HSE06.", "At a charge of −1, it has 8 O at 2.22 to 2.67 Å, where Te had 4 O at 1.91 to 2.10 Å, and lies 0.4 Å off the site. At a charge of +1, it has 8 O at 2.26 to 2.57 Å, where Te had 4 O at 1.91 to 2.10 Å, and lies 0.5 Å off the site, and 4 O atoms have moved 0.7 to 0.9 Å off their sites. At a charge of 0 the defect has the localised hole. 78% of its orbital is on one O. The O's 2 bonds to Zn, of 1.95 to 2.04 Å, lengthen by 0.03 Å, its bond to Ho, of 2.25 Å, lengthens by 0.14 Å, and its bond to Mo, of 2.34 Å, lengthens by 0.61 Å. The O moves 0.42 Å relative to those neighbours.", "These energies put the crystal 13 meV per atom above its competing phases of other formulas, which is within the functional's error, so it is taken as level with them, which narrows the chemical potentials' range or fixes them.", "At a charge of 0 the defect can capture an electron from the conduction-band bottom, which frees 2.77 eV. The atoms then move, by 4.3 amu^½ Å in mass-weighted distance, and give 1.13 eV to phonons, so the emission peaks at 1.64 eV. Of that relaxation, 0.30 eV is the correction for the cell's size, mostly for the ions' polarisation beyond it. The motion and its forces are only those within the cell. By the forces that set off that motion, the phonons' mean energy is 37 meV, and so the Huang–Rhys factor is 30. That makes the band 0.48 eV wide at half its height in the cold, and 0.62 eV at 300 K. The two states' parabolas cross 0.60 eV up, which is the classical barrier to capture without light. Any error in HSE06's gap passes into these energies. Stiff modes rule the phonons' mean energy, so the Huang–Rhys factor is a lower bound. This isn't the light of a transition within Ho's own d or f shells, which wasn't calculated. The electron is taken from its band's edge, though by this method it first traps itself in this crystal, by 0.55 eV, which would lower the zero-phonon line by as much. In our tests in GaN, this method's emission peaks were 0.15 to 0.9 eV too low.", "By this method a hole also traps itself in the perfect crystal, by 0.52 eV, so no more than the rest of its depth binds it to the defect.", "O₂ is taken as no richer than at 1000 K and 1 bar, and all else is at 0 K. With the Fermi level less than 0.35 eV below the conduction-band bottom its energy is below zero, so it would form until it had pushed the Fermi level back. The supercell's shape and volume were held, and the strain around this Ho reaches its images, so the formation energies may be too high or too low.", "The charge 0 is stable by only 0.06 eV, which is within this method's error, so it may not be stable at all. This Ho has no valence electron left to give once the defect's charge is −1, so at +1 the further holes are on the host's atoms. Only the nearest neighbours are listed, so longer bonds may be left out. In such a compound of Mo, HSE06's gap may be too wide as well as too narrow, and the levels' depths err with it. The edges' error also passes into the formation energies of charged states, and of those with a shallow or localised carrier.", "With two or more holes, this defect may have a lower structure than the search found, since two O atoms can then bond, and not every pair was tried. So the values that this is likeliest to change aren't given, and the others are for the structures that were found."]}, "run_times": {"this_property": ["Our DFT code, r²SCAN single point, 2 runs (18 atoms): 11 s (48 k-points) and 30 s (150 k-points) on 4 vCPUs (Intel Xeon 6975P-C).", "Our DFT code, r²SCAN single point with band energies (18 atoms, 48 k-points, bands at 71 k-points): 10 s on 16 vCPUs (AMD EPYC).", "Our DFT code, r²SCAN single point with band energies, 3 runs (18 atoms): from 12 s (48 k-points, bands at 17 k-points) to 40 s (48 k-points, bands at 46 k-points) on 4 vCPUs (Intel Xeon), summing to 71 s.", "Our DFT code, HSE06 single point with band energies (18 atoms, 24 k-points, bands at 7 k-points): 1.7 min on 16 vCPUs (AMD EPYC).", "Our DFT code, r²SCAN DFPT Γ-point phonons, permittivity and Born charges with their ground state (18 atoms, 48 k-points, further k-points of its own for the field's response): 4.5 min on 4 vCPUs (Intel Xeon Platinum 8488C).", "pydefect, finite-size charge corrections, 16 runs: 2 to 3 s each on 4 vCPUs, summing to 34 s.", "Our DFT code, r²SCAN+rVV10 single point, 4 runs (72 atoms, 1 k-point): from 11 s (charged cell) to 19 s (spin-polarised) on 16 vCPUs (Intel Xeon), summing to 53 s.", "Our DFT code, r²SCAN+rVV10 single point (72 atoms, 1 k-point): 5.3 min on 4 vCPUs (Intel Xeon).", "Our DFT code, r²SCAN+rVV10 single point with band energies, 2 runs (18 atoms, 72 k-points): 29 s (bands at 14 k-points) and 4.1 min (bands at 4 k-points) on 4 vCPUs (Intel Xeon).", "Its runs, timed or not, include those on the perfect crystal, and any on an element, but not those behind its hull of competing phases."]}}